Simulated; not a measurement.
{"film": "Mo", "face": "Mo(110)", "precursor": "MoO2(acac)2", "co_reactants": ["CH3OH"], "abbreviations": {"Hacac": "acetylacetone (enol), C5H8O2", "acac": "acetylacetonate, C5H7O2"}, "about": "A calculated cycle of thermal atomic layer deposition (ALD), in growth on one face of the film itself, so it says nothing of nucleation on another material. Its values are calculated, and use a measurement only where they say so. The precursor and the process may never have been tried, and volatility wasn't calculated. * marks an adsorbed species, (g) a gas and (s) a solid. Formulas show which atoms are joined, and no multiple bonds.", "caveat": "In rev-vdW-DF2's tests of this slab with Cl, CO and an adatom, a finer k-mesh than the energies' moved an energy of adsorption by up to 0.03 eV (1.5%), a wider cell (where the site was the same) by 0.02 eV (0.8%), and more held layers by 0.02 eV (0.9%), where the percentages are of those energies' mean size.", "series": ["Thermal ALD on Mo(110) with CH3OH, in which the metal's precursor changes", "Thermal ALD on Mo(110) from MoO2(acac)2, in which the co-reactant changes", "Thermal ALD from MoO2(acac)2 and CH3OH, in which the film or its face changes"], "conditions": "MoO2(acac)2 at 10 Pa for 2 s, then CH3OH at 100 Pa for 10 s, each followed by 5 s in vacuum.", "method": {"slab": "The slab was cut from the crystal at rev-vdW-DF2's lattice (a = 3.149 Å), and is 6.7 Å thick, with its lowest 50% of atoms held.", "dft": "Plane-wave PAW DFT in our DFT code. Each adsorbed fragment and each step was calculated alone on a slab about 11 to 14 Å wide. Learned potentials proposed poses and paths, and rev-vdW-DF2 gave the structures and the adsorbates' harmonic vibrations. r²SCAN+rVV10, optB88-vdW and RPBE are single points on those. optB88-vdW is close kin to rev-vdW-DF2, so their agreement shows little. RPBE has no dispersion, and can leave a molecule unbound on those structures, which acts as a false barrier to its landing, so its kinetics means little for bulky precursors.", "network": "The steps were listed by rule: the loss of each ligand, the scissions of small fragments, chosen transfers of H and of ligands, and the ways to volatile products. A step outside that list may be faster. A metal complex or silane that any of our cycles doses is taken only in the pose in which it lands, even where a step makes it on the face. Some have a form that is lower by 0.2 to about 2 eV, so such a step can be far too slow. A larger ligand breaks down only by the one or two routes that a rough search with the learned potential PET-MAD found easiest, and takes H in one order. That choice matters: for one Ru precursor, adding other cycles' carbon fragments cut the growth 7 to 600 times, and the precursor's own deposition thousands of times.", "rates": "Harmonic transition-state theory, on the adsorbates' own modes less a saddle's lowest, with those under 50 cm⁻¹ raised to that, and ideal gases with their full entropy. There's no tunnelling, and equivalent paths count once. Diffusion and a molecule's landing in its adsorbed state are assumed to have no barrier. An atom joins or leaves a solid, with no barrier, as a bare adatom. On a flat face a lone one usually lies well above the solid, so the last ligand may leave more easily at a real step or island. A metal atom can also do so with one of the face's O, as at a kink, and in a further run with one halogen. Either can give etching, which may or may not be real. Where DFT's layers of a compound film's own elements, or of Al or Zn, gather into islands, atoms also pass straight between those and the solids, which can speed etching as well as growth, though a step's values are a lone adatom's. Other atoms first have to leave theirs.", "simulation": "Our own mean-field rate equations, with 15 sites a nm² and nothing fitted to measurements, ran from the clean face for up to 100 cycles. Residues can go on building up for thousands, so even a growth that isn't marked as still changing may later fall, or stop. By-products never return, one with a metal, Si or B but no C or H leaves no faster than its vapour pressure in that functional allows (where it isn't also a reactant, and the calculated solids and 100 Pa of O2 can make it up; RPBE's is often many powers of ten above the others', and can give false etching), and the face keeps its structure. In a cycle, residues stay on top and block the face, and a solid that their chemical potentials favour is only noted. The precursor was also run by itself, on the steps that all its cycles on this face share, and once more with its metal's carbides, nitrides, oxides and phosphides free to grow and one atomic layer of the film within reach. Any carbon of its own can also become graphite, with no barrier, in a third such run, and in no other. In those three its own O, and its N except on a nitride, are crowded as its other fragments are. No other solid has a surface of its own, so the model can miss the growth of an oxide that ends a real window. The cycles ended sooner only where they repeated exactly, or were very slow to integrate. Any others are marked as still changing if their deposit varied by over 5% plus 0.005 atoms a nm² in the last 30, unless they swing. A swing's mean can depend on the time steps. Bare foreign adatoms that are under 1e-20 a site name no solid, unless the face also holds islands of them, or bare carbon chains.", "crowding": "A fragment's binding weakens as in DFT's layers of it, or of one with the same two or more atoms other than H, and steeply beyond the densest, which a small cell can make too sharp for a large ligand. Any other, and NH3, is raised by the layer's spreading pressure times its van der Waals footprint, and if it's volatile by at most its binding. Any attraction in DFT's layers is left out, unless single atoms gather into islands. A gas with a calculated vapour pressure counts as volatile above 1e-4 Pa, a sharp switch that can itself start or stop the growth. Only this cycle's own layers lend their curves, so another cycle on this face may crowd the same fragment differently. A molecule that may lie on top of the layer takes almost no room, so one that evaporates slowly can pile up past a layer. A metal complex's saddle is raised as its reactants are, and any other by the mean of its two sides. There are no hydrogen bonds between unlike species, so NH3 and H2O are hindered too much. In 5678 of our rev-vdW-DF2 calculations of a fragment or a saddle in a layer of another, made after this rule was chosen, the mean rise was 0.52 eV, and 0.80 eV by this rule, whose mean error was 0.50 eV (77% of the rises' mean size). 40% of those layers were of O, CO, Cl or F, and 75% on pure metals. A full layer can jam, since a step's products need their whole size in it, which can give a false lack of growth. Growth can be very sensitive to those sizes: making one residue 7% smaller cut one cycle's a hundredfold, and giving fragments that differ only in H their own sizes, in place of one, moved some onsets by over 200 K, in several functionals alike. The model also assumes that H crowds only H, that bare metal atoms crowd only each other, that a co-reactant's own O, N, halogen, Si, B, Al or Zn species crowd only each other (but for O beside a halide or oxide precursor), and that all the rest crowd each other. In DFT's layers those groups do crowd each other. The assumption stands in for a real layer's defects and for reactions on top of it, so the groups' amounts can add up to more than a real face holds. One further run has a single group. Where a layer was calculated in two cells, and its lone fragment binds more strongly in the wider one than in the narrower, that gain is left out, as is any smaller repulsion."}, "checks_against_measurements": ["This model missed our pass mark against published processes (70% of each outcome right, and temperatures within 50 K, better than guessing their median and 75% in order). So did an earlier version, whose cases guided its changes. It ran at its own doses, on flat faces, and is fitted to no case, but wasn't built blind to any. Growth counted, self-limited or not, at any temperature that the paper tried, unless one foreign solid stayed favoured. The figures are rev-vdW-DF2's. Its new cases are too few for a pass. Of 6 processes that grew the metal, it grew it in 3, but all of those are just old cases with one more dose. In 6 that grew an oxide or a nitride, it grew no metal, but nothing else either. For 7 precursors, its temperatures of decomposition were a mean 219 K from the published ones (42% of the absolute temperature; +162 K with its sign), or 120 K (23%; +40 K) if their carbon can become graphite, against 85 K for guessing their median. Many of the published ones are only upper bounds, and one is disputed. On the old cases, which are no test of the changes, it grew the metal in 19 of the 24 that did (RPBE in 4, and rev-vdW-DF2 in 2 if every adsorbate crowds every other), and wrongly in 3 of the 11 that didn't. It was off by 78 K (16%; +58 K) in 18 lowest reported temperatures of growth, against 47 K for guessing, and by 267 K (50%; +255 K) in 8 of decomposition, or 126 K (24%; +37 K) with graphite, against 86 K. Temperatures outside 50 to 650 °C count as those ends, and without graphite 9 of the 15 precursors didn't decompose below 650 °C. Most of the processes that grew the metal burn the ligands of Ru, Rh or Ir, and none confirms the model's growth from a chloride, or of a silicide or an aluminide.", "Every one was too far uphill in every method, so the methods' spread doesn't show this error. VASP repeated three of them in all but RPBE, and was a further 0.05 to 0.36 eV uphill (2% to 13% of the error). In rev-vdW-DF2, 93 differences between them of over 0.3 eV (5.1 on average) were 15% off, and 95% had the right sign. So rev-vdW-DF2 missed our pass mark (0.5 eV and 15%). For 3 that burn two precursors' ligands, the mean absolute error was 5.53 eV (8.9% of the mean size) in rev-vdW-DF2, 4.46 (7.1%) in r²SCAN+rVV10, 5.67 (9.1%) in optB88-vdW and 4.88 (7.8%) in RPBE. So rev-vdW-DF2 missed our pass mark (the same).", "Against 15 barriers of small molecules on Ru, Rh, Ir and NiAl, derived from measurements (three are those of functionals that match molecular beams, one of them RPBE), the mean absolute error was 0.41 eV (46% of the mean size) in rev-vdW-DF2, 0.50 (55%) in r²SCAN+rVV10, 0.35 (39%) in optB88-vdW and 0.16 (18%) in RPBE. On average rev-vdW-DF2 put the 7 from the gas 0.56 eV (77%) too low, the 5 splittings on the surface 0.29 eV (31%) too low and the 3 recombinations 0.28 eV (22%) too high. In rev-vdW-DF2, 29 differences between them of over 0.2 eV (0.87 on average) were 58% off, and 86% had the right sign. So rev-vdW-DF2 missed our pass mark (0.2 eV and 25%, with differences under 50% off and 85% right in sign). RPBE met it. Trends between faces are barely tested. No measured case had a halogen, a precursor or a large ligand, or was on Mo or a silicide.", "Against 9 binding energies of H, O and small molecules on Ru, Rh and Ir, derived from measurements, the mean absolute error was 0.33 eV (29% of the mean size) in rev-vdW-DF2, 0.49 (43%) in r²SCAN+rVV10, 0.33 (29%) in optB88-vdW and 0.29 (25%) in RPBE. In rev-vdW-DF2, all of them were too strong. RPBE's error is mostly that of NH₃ and two alkanes, which it binds too weakly or not at all. In rev-vdW-DF2, 7 differences between them of over 0.2 eV (0.61 on average) were 25% off, and 100% had the right sign. So rev-vdW-DF2 missed our pass mark (0.2 eV and 25%, with differences under 50% off and 85% right in sign). Trends between faces are barely tested. No measured case had a halogen, a precursor or a large ligand, or was on Mo or a compound."], "this_network": {"fragments": 97, "steps": {"with a saddle": 178, "with no saddle on their lowest proposed path": 1, "with an estimated top": 8}, "layers": 11}, "how_steps_are_given": "Each functional's list is the reaction energy and the barrier (electronic, in eV), and log10 of the rate constant per second at 200, 300 and 400 °C. All are for the bare face, and count from reactants that lie apart, so crowding changes them. A rate is the constant times each reactant's coverage, and a landing's is for one site at its dose's pressure. The bonds and the prefactor are rev-vdW-DF2's, and the prefactor goes with the electronic barrier at 300 °C. The lists of fastest steps rank only scissions, chosen transfers and desorption, and not additions or most other reverse steps, which may be faster.", "cycle": {"simulation": "rev-vdW-DF2's at 400 °C", "outcome": "no growth of Mo, with solid C favoured", "route": "A closed route for one unit of film, which doesn't run at any useful rate. It's pieced together from the commonest steps in any of that simulation's cycles, with a preference for taking up a co-reactant and for ordinary by-products.", "net": {"reaction": "MoO2(acac)2(g) + 1/2 CH3OH(g) → Mo(s) + 4 CH3CHO(g) + 5/2 CO(g)", "electronic energy, and free energy at 200, 300 and 400 °C with each gas at 1 bar, in eV": {"rev-vdW-DF2": [6.21, 1.73, 0.9, 0.07], "r²SCAN+rVV10": [6.75, 2.27, 1.43, 0.61], "optB88-vdW": [6.32, 1.84, 1.01, 0.18], "RPBE": [4.71, 0.23, -0.61, -1.44]}, "agreement": "The functionals disagree on the sign at 300 °C, where they differ by up to 2.04 eV, or 207% of its mean size.", "by_other_methods": {"about": "Enthalpy at 298 K, partly from measurement. The gases and the solid's free atoms are in each method, in Gaussians, with rev-vdW-DF2's vibrations. The atoms condense by their elements' measured enthalpies of sublimation (CRC Handbook, 2000), and a compound forms from its elements in rev-vdW-DF2. It has no spin–orbit coupling, whose lowering of a heavy atom would put deposition further downhill. No rate or simulation uses it. Against the tabulated enthalpies of 12 reductions of gaseous halides and oxides by H₂, the mean absolute error was 0.46 eV (20% of the mean size) in ωB97M-V, 0.55 (23%) in ωB97M(2) and 0.35 (15%) in CCSD(T). So ωB97M-V missed our pass mark (0.5 eV and 15%). On the 26 reactions by which the slabs' methods were checked, the mean absolute error was 0.72 eV (21% of the mean size) in ωB97M-V, 0.85 (25%) in ωB97M(2) and 0.32 (9.4%) in CCSD(T). On the 3 that burn ligands, the mean absolute error was 1.68 eV (2.7% of the mean size) in ωB97M-V, 1.68 (2.7%) in ωB97M(2) and 0.32 (2.1%) in CCSD(T) (on the 1 that gave a value). No scored case had Rh or Ir.", "enthalpy_at_25_°C_eV": {"CCSD(T)": 3.79, "ωB97M-V": 3.39, "ωB97M(2)": 4.28}}}, "doses": [{"dose": "MoO2(acac)2", "sum": "MoO2(acac)2(g) + 2 H* → Mo(s) + 4 CH3CHO(g) + C2* + 2 O*", "steps": [{"step": "MoO2(acac)2(g) → MoO2(acac)2*", "rev-vdW-DF2": [-6.0, 0.0, 3.7, 3.6, 3.6], "r²SCAN+rVV10": [-6.67, 0.0, 3.7, 3.6, 3.6], "optB88-vdW": [-5.95, 0.0, 3.7, 3.6, 3.6], "RPBE": [-2.74, 0.0, 3.7, 3.6, 3.6]}, {"step": "MoO2(acac)2* → MoO2(acac)* + acac*", "rev-vdW-DF2": [0.04, 12.0, 12.1, 12.2], "r²SCAN+rVV10": [-1.7, 0.09, 11.5, 11.7, 11.8], "optB88-vdW": [-1.32, 0.04, 12.1, 12.2, 12.3], "RPBE": [-0.49, 0.23, 10.1, 10.5, 10.8], "bonds_at_the_saddle": "Mo–O 2.63 Å", "log10_prefactor": 12.5}, {"step": "MoO2(acac)* → MoO(acac)* + O*", "rev-vdW-DF2": [-0.91, 0.22, 10.4, 10.9, 11.3], "r²SCAN+rVV10": [-0.95, 0.3, 9.6, 10.2, 10.7], "optB88-vdW": [-1.0, 0.12, 11.5, 11.8, 12.0], "RPBE": [-1.32, 0.0, 13.0, 13.1, 13.1], "bonds_at_the_saddle": "Mo–O 2.63 Å", "log10_prefactor": 12.9}, {"step": "MoO(acac)* → MoO* + acac*", "rev-vdW-DF2": [0.57, 0.98, 2.5, 4.3, 5.6], "r²SCAN+rVV10": [0.58, 1.04, 1.8, 3.7, 5.1], "optB88-vdW": [0.51, 0.91, 3.1, 4.8, 6.0], "RPBE": [0.62, 1.09, 1.2, 3.3, 4.7], "bonds_at_the_saddle": "Mo–O 2.86 Å", "log10_prefactor": 12.9}, {"step": "MoO* → Mo(s) + O*, as at a kink, with no saddle by assumption", "reaction_energy_eV": {"rev-vdW-DF2": -1.58, "r²SCAN+rVV10": -1.63, "optB88-vdW": -1.51, "RPBE": -1.52}}, {"step": "acac* → CH3C(CH)O* + CH3CO*", "times": "4", "rev-vdW-DF2": [-0.4, 0.47, 8.3, 9.2, 9.8], "r²SCAN+rVV10": [-0.48, 0.45, 8.5, 9.3, 9.8], "optB88-vdW": [-0.31, 0.49, 8.1, 9.0, 9.6], "RPBE": [-0.47, 0.41, 8.9, 9.7, 10.2], "bonds_at_the_saddle": "C–C 1.96 Å", "log10_prefactor": 13.3}, {"step": "CH3C(CH)O* → CH3CCH* + O*", "times": "4", "rev-vdW-DF2": [-2.28, 0.11, 12.0, 12.1, 12.3], "r²SCAN+rVV10": [-2.43, 0.1, 12.1, 12.3, 12.4], "optB88-vdW": [-2.29, 0.11, 12.0, 12.2, 12.3], "RPBE": [-2.24, 0.18, 11.2, 11.5, 11.7], "bonds_at_the_saddle": "C–O 1.62 Å", "log10_prefactor": 13.1}, {"step": "CH3CCH* → CH2CCH* + H*", "times": "4", "rev-vdW-DF2": [0.11, 0.67, 7.2, 8.2, 8.9], "r²SCAN+rVV10": [0.1, 0.7, 6.8, 7.9, 8.6], "optB88-vdW": [0.16, 0.74, 6.4, 7.5, 8.3], "RPBE": [0.22, 0.77, 6.0, 7.2, 8.1], "bonds_at_the_saddle": "C–H 1.64 Å", "log10_prefactor": 14.1}, {"step": "CH2CCH* → CHCCH* + H*", "times": "4", "rev-vdW-DF2": [-0.33, 0.69, 7.1, 8.1, 8.8], "r²SCAN+rVV10": [-0.42, 0.66, 7.4, 8.4, 9.1], "optB88-vdW": [-0.25, 0.81, 5.9, 7.1, 8.0], "RPBE": [-0.17, 0.85, 5.4, 6.7, 7.6], "bonds_at_the_saddle": "C–H 1.44 Å", "log10_prefactor": 14.2}, {"step": "CHCCH* → CHC* + CH*", "times": "4", "rev-vdW-DF2": [-0.78, 0.51, 7.9, 8.9, 9.5], "r²SCAN+rVV10": [-0.92, 0.51, 8.0, 8.9, 9.6], "optB88-vdW": [-0.83, 0.51, 8.0, 9.0, 9.6], "RPBE": [-0.83, 0.5, 8.1, 9.0, 9.6], "bonds_at_the_saddle": "C–C 1.96 Å", "log10_prefactor": 13.4}, {"step": "CHC* → C2* + H*", "times": "4", "rev-vdW-DF2": [-0.15, 1.0, 3.8, 5.5, 6.6], "r²SCAN+rVV10": [-0.21, 1.02, 3.6, 5.3, 6.5], "optB88-vdW": [-0.14, 1.05, 3.3, 5.1, 6.3], "RPBE": [-0.1, 1.05, 3.3, 5.0, 6.3], "bonds_at_the_saddle": "C–H 1.39 Å", "log10_prefactor": 14.3}, {"step": "CH* → C* + H*", "times": "2", "rev-vdW-DF2": [-0.01, 1.11, 2.3, 4.2, 5.5], "r²SCAN+rVV10": [-0.03, 1.18, 1.5, 3.5, 4.9], "optB88-vdW": [0.04, 1.17, 1.6, 3.6, 5.0], "RPBE": [0.16, 1.24, 0.9, 3.0, 4.5], "bonds_at_the_saddle": "C–H 1.53 Å", "log10_prefactor": 13.9}, {"step": "CH3CO* + H* → CH3CHO*", "times": "4", "rev-vdW-DF2": [0.57, 0.86, 3.8, 5.5, 6.6], "r²SCAN+rVV10": [0.6, 0.92, 3.3, 5.0, 6.2], "optB88-vdW": [0.55, 0.87, 3.8, 5.4, 6.6], "RPBE": [0.52, 0.82, 4.2, 5.8, 6.9], "bonds_at_the_saddle": "C–H 1.57 Å", "log10_prefactor": 13.1}, {"step": "CH3CHO* → CH3CHO(g)", "times": "4", "rev-vdW-DF2": [2.13, 2.13, -4.5, -0.7, 2.0], "r²SCAN+rVV10": [2.4, 2.4, -7.4, -3.1, 0.0], "optB88-vdW": [2.1, 2.1, -4.2, -0.4, 2.3], "RPBE": [1.13, 1.13, 6.1, 8.1, 9.5], "log10_prefactor": 18.1}, {"step": "2 C* → C2*", "rev-vdW-DF2": [-0.13, 1.65, -4.3, -1.3, 0.9], "r²SCAN+rVV10": [-0.1, 1.72, -5.0, -1.9, 0.4], "optB88-vdW": [-0.21, -3.5, -0.6, 1.4], "RPBE": [-0.35, 1.39, -1.5, 1.1, 2.8], "bonds_at_the_saddle": "C–C 2.06 Å", "log10_prefactor": 13.2}, {"step": "C2* + O* → CCO*", "times": "4", "rev-vdW-DF2": [2.17, 2.7, -15.2, -10.2, -6.7], "r²SCAN+rVV10": [2.36, 2.87, -17.0, -11.7, -8.0], "optB88-vdW": [2.22, 2.74, -15.7, -10.6, -7.0], "RPBE": [1.98, 2.7, -15.2, -10.2, -6.7], "bonds_at_the_saddle": "C–O 1.58 Å", "log10_prefactor": 13.5}, {"step": "CCO* + CH* → CHC(C)O*", "times": "2", "rev-vdW-DF2": [0.78, 1.3, -1.6, 0.8, 2.5], "r²SCAN+rVV10": [0.86, 1.37, -2.3, 0.3, 2.1], "optB88-vdW": [0.8, 1.32, -1.7, 0.7, 2.4], "RPBE": [0.98, 1.48, -3.5, -0.7, 1.2], "bonds_at_the_saddle": "C–C 1.98 Å", "log10_prefactor": 12.3}, {"step": "CHC(C)O* + H* → CH2C(C)O*", "times": "2", "rev-vdW-DF2": [-0.09, 0.91, 3.2, 4.9, 6.2], "r²SCAN+rVV10": [-0.02, 1.02, 2.0, 3.9, 5.3], "optB88-vdW": [-0.2, 0.91, 3.2, 5.0, 6.2], "RPBE": [-0.22, 0.92, 3.1, 4.9, 6.1], "bonds_at_the_saddle": "C–H 1.67 Å", "log10_prefactor": 13.0}, {"step": "CH2C(C)O* + CCO* → CH2C(O)CC(C)O*", "times": "2", "rev-vdW-DF2": [0.4, 1.05, 1.8, 3.8, 5.2], "r²SCAN+rVV10": [0.35, 1.18, 0.4, 2.6, 4.2], "optB88-vdW": [0.44, 1.03, 2.0, 4.0, 5.3], "RPBE": [0.71, 1.01, 2.2, 4.1, 5.5], "bonds_at_the_saddle": "C–C 1.93 Å", "log10_prefactor": 13.0}, {"step": "CH2C(O)CC(C)O* + H* → CH2C(O)CC(CH)O*", "times": "2", "rev-vdW-DF2": [0.36, 0.5, 2.7, 4.2], "r²SCAN+rVV10": [0.43, 1.29, -0.8, 1.6, 3.3], "optB88-vdW": [0.36, 1.18, 0.3, 2.5, 4.1], "RPBE": [0.34, 1.15, 0.7, 2.8, 4.3], "bonds_at_the_saddle": "C–H 1.52 Å", "log10_prefactor": 12.9}, {"step": "CH2C(O)CC(CH)O* + H* → CH3C(O)CC(CH)O*", "times": "2", "rev-vdW-DF2": [-0.01, 0.86, 3.8, 5.4, 6.5], "r²SCAN+rVV10": [0.07, 0.98, 2.5, 4.4, 5.7], "optB88-vdW": [-0.07, 0.89, 3.5, 5.2, 6.4], "RPBE": [-0.18, 0.82, 4.2, 5.7, 6.8], "bonds_at_the_saddle": "C–H 1.51 Å", "log10_prefactor": 13.0}, {"step": "CH3C(O)CC(CH)O* + H* → CH3C(O)CC(CH2)O*", "times": "2", "rev-vdW-DF2": [0.21, 1.05, 1.7, 3.7, 5.1], "r²SCAN+rVV10": [0.36, 1.2, 0.1, 2.4, 4.0], "optB88-vdW": [0.07, 1.06, 1.7, 3.7, 5.1], "RPBE": [0.0, 1.0, 2.3, 4.2, 5.6], "bonds_at_the_saddle": "C–H 1.62 Å", "log10_prefactor": 13.0}, {"step": "CH3C(O)CC(CH2)O* + H* → CH3C(O)CC(CH3)O*", "times": "2", "rev-vdW-DF2": [0.85, 3.9, 5.5, 6.7], "r²SCAN+rVV10": [0.31, 0.93, 3.1, 4.8, 6.1], "optB88-vdW": [0.15, 0.88, 3.6, 5.2, 6.4], "RPBE": [-0.01, 0.84, 4.1, 5.6, 6.8], "bonds_at_the_saddle": "C–H 1.45 Å", "log10_prefactor": 13.0}, {"step": "CH3C(O)CC(CH3)O* + H* → acac*", "times": "2", "rev-vdW-DF2": [0.52, 1.01, 2.0, 3.8, 5.2], "r²SCAN+rVV10": [0.54, 0.95, 2.5, 4.3, 5.6], "optB88-vdW": [0.47, 1.07, 1.3, 3.3, 4.7], "RPBE": [0.58, 0.4, 2.5, 4.0], "bonds_at_the_saddle": "C–H 1.56 Å", "log10_prefactor": 12.7}]}, {"dose": "CH3OH", "sum": "1/2 CH3OH(g) + C2* + 2 O* → 5/2 CO(g) + 2 H*", "steps": [{"step": "CH3OH(g) → CH3OH*", "times": "1/2", "rev-vdW-DF2": [-0.84, 0.0, 5.2, 5.1, 5.1], "r²SCAN+rVV10": [-0.96, 0.0, 5.2, 5.1, 5.1], "optB88-vdW": [-0.87, 0.0, 5.2, 5.1, 5.1], "RPBE": [-0.27, 0.0, 4.4, 4.1, 4.0]}, {"step": "CH3OH* → CH3O* + H*", "times": "1/2", "rev-vdW-DF2": [0.25, 11.6, 11.7, 11.9], "r²SCAN+rVV10": [-1.69, 0.25, 11.5, 11.7, 11.8], "optB88-vdW": [-1.58, 0.28, 11.2, 11.4, 11.6], "RPBE": [-1.29, 0.41, 9.8, 10.3, 10.6], "bonds_at_the_saddle": "O–H 1.18 Å", "log10_prefactor": 13.9}, {"step": "CH3O* → HCHO* + H*", "times": "1/2", "rev-vdW-DF2": [-0.23, 0.88, 5.1, 6.4, 7.4], "r²SCAN+rVV10": [-0.32, 0.88, 5.0, 6.3, 7.3], "optB88-vdW": [-0.11, 0.96, 4.1, 5.7, 6.7], "RPBE": [-0.08, 0.97, 4.0, 5.6, 6.6], "bonds_at_the_saddle": "C–H 1.55 Å", "log10_prefactor": 14.1}, {"step": "HCHO* → HCO* + H*", "times": "1/2", "rev-vdW-DF2": [-0.46, 0.41, 9.9, 10.5, 10.9], "r²SCAN+rVV10": [-0.49, 0.43, 9.7, 10.3, 10.8], "optB88-vdW": [-0.44, 0.43, 9.6, 10.3, 10.7], "RPBE": [-0.42, 0.42, 9.8, 10.4, 10.8], "bonds_at_the_saddle": "C–H 1.62 Å", "log10_prefactor": 14.1}, {"step": "HCO* → CO* + H*", "times": "1/2", "rev-vdW-DF2": [-0.12, 0.67, 7.5, 8.6, 9.4], "r²SCAN+rVV10": [-0.16, 0.69, 7.3, 8.4, 9.2], "optB88-vdW": [-0.1, 0.7, 7.2, 8.3, 9.2], "RPBE": [-0.27, 0.53, 9.0, 9.8, 10.4], "bonds_at_the_saddle": "C–H 1.42 Å", "log10_prefactor": 14.5}, {"step": "C2* → 2 C*", "rev-vdW-DF2": [0.13, 1.78, -5.2, -2.0, 0.3], "r²SCAN+rVV10": [0.1, 1.82, -5.6, -2.3, 0.1], "optB88-vdW": [0.21, 1.78, -5.1, -1.9, 0.4], "RPBE": [0.35, 1.74, -4.7, -1.5, 0.7], "bonds_at_the_saddle": "C–C 2.06 Å", "log10_prefactor": 13.7}, {"step": "C* + O* → CO*", "times": "2", "rev-vdW-DF2": [1.73, 2.56, -13.8, -9.0, -5.7], "r²SCAN+rVV10": [1.88, 2.79, -16.1, -11.0, -7.4], "optB88-vdW": [1.71, 2.54, -13.5, -8.8, -5.5], "RPBE": [1.4, 2.42, -12.3, -7.8, -4.7], "bonds_at_the_saddle": "C–O 1.88 Å", "log10_prefactor": 13.5}, {"step": "CO* → CO(g)", "times": "5/2", "rev-vdW-DF2": [1.97, 1.97, -4.7, -1.1, 1.4], "r²SCAN+rVV10": [2.17, 2.17, -6.7, -2.8, -0.1], "optB88-vdW": [1.91, 1.91, -4.0, -0.5, 1.8], "RPBE": [1.45, 1.45, 0.9, 3.5, 5.3], "log10_prefactor": 16.2}]}]}, "competing_reactions": {"fastest_steps_of_each_reactant_and_ligand": {"MoO2(acac)2*": [{"step": "MoO2(acac)2* → MoO2(acac)* + acac*", "values": "as above"}, {"step": "MoO2(acac)2* → MoO(acac)2* + O*", "rev-vdW-DF2": [10.6, 10.9, 11.2], "r²SCAN+rVV10": [-1.76, 0.24, 10.1, 10.5, 10.8], "optB88-vdW": [-1.47, 0.2, 10.5, 10.8, 11.1], "RPBE": [-0.64, 0.46, 7.7, 8.5, 9.1], "bonds_at_the_saddle": "Mo–O 2.32 Å", "log10_prefactor": 12.6}, {"step": "MoO2(acac)2* → MoO2(CH3C(O)CC(CH3)O)(acac)* + H*", "rev-vdW-DF2": [7.8, 8.7, 9.3], "r²SCAN+rVV10": [-1.36, 0.68, 6.9, 7.9, 8.6], "optB88-vdW": [-0.97, 0.68, 6.9, 7.9, 8.7], "RPBE": [0.07, 0.7, 6.6, 7.7, 8.5], "bonds_at_the_saddle": "C–H 1.57 Å", "log10_prefactor": 13.9}, {"step": "MoO2(acac)2* → MoO2(acac)2(g)", "rev-vdW-DF2": [6.0, 6.0, -42.7, -31.5, -23.7], "r²SCAN+rVV10": [6.67, 6.67, -49.8, -37.4, -28.7], "optB88-vdW": [5.95, 5.95, -42.2, -31.1, -23.3], "RPBE": [2.74, 2.74, -8.0, -2.9, 0.7], "log10_prefactor": 21.3}], "CH3OH*": [{"step": "CH3OH* → CH3O* + H*", "values": "as above"}, {"step": "CH3OH* + O* → CH3O* + OH*", "rev-vdW-DF2": [-0.46, 0.17, 11.4, 11.5, 11.6], "r²SCAN+rVV10": [-0.53, 0.15, 11.6, 11.7, 11.7], "optB88-vdW": [-0.47, 11.2, 11.3, 11.4], "RPBE": [-0.18, 0.4, 9.0, 9.5, 9.9], "bonds_at_the_saddle": "O–H 1.23 Å, H–O 1.19 Å", "log10_prefactor": 13.0}, {"step": "acac* + CH3OH* → Hacac* + CH3O*", "rev-vdW-DF2": [-0.34, 0.16, 10.7, 10.8, 10.8], "r²SCAN+rVV10": [-0.41, 0.16, 10.6, 10.7, 10.8], "optB88-vdW": [-0.23, 0.17, 10.5, 10.7, 10.7], "RPBE": [-0.03, 0.44, 7.7, 8.3, 8.7], "bonds_at_the_saddle": "O–H 1.47 Å, O–H 1.08 Å", "log10_prefactor": 12.2}, {"step": "CH3OH* → CH3OH(g)", "rev-vdW-DF2": [0.84, 0.84, 7.7, 9.1, 10.0], "r²SCAN+rVV10": [0.96, 0.96, 6.4, 8.0, 9.1], "optB88-vdW": [0.87, 0.87, 7.4, 8.8, 9.8], "RPBE": [0.27, 0.27, 13.0, 13.1, 13.1], "log10_prefactor": 16.5}], "acac*": [{"step": "acac* + CH3OH* → Hacac* + CH3O*", "values": "as above"}, {"step": "acac* → CH3CCHC(CH3)O* + O*", "rev-vdW-DF2": [-1.75, 0.35, 10.2, 10.7, 11.1], "r²SCAN+rVV10": [-1.87, 0.32, 10.5, 11.0, 11.3], "optB88-vdW": [-1.69, 0.42, 9.4, 10.1, 10.6], "RPBE": [0.46, 9.0, 9.7, 10.2], "bonds_at_the_saddle": "C–O 1.85 Å", "log10_prefactor": 13.8}, {"step": "acac* → CH3C(O)CC(CH3)O* + H*", "rev-vdW-DF2": [-0.52, 0.48, 9.3, 10.0, 10.5], "r²SCAN+rVV10": [-0.54, 0.42, 10.0, 10.6, 11.0], "optB88-vdW": [-0.47, 0.6, 8.1, 9.0, 9.6], "RPBE": [-0.58, 0.58, 8.3, 9.2, 9.8], "bonds_at_the_saddle": "C–H 1.56 Å", "log10_prefactor": 14.3}]}, "the_precursor_alone": {"about": "One dose and purge of the precursor on the clean face at 400 °C, in rev-vdW-DF2's simulation.", "gases_given_off_less_taken_up_per_nm2": {"H2(g)": 6.5, "MoO2(acac)2(g)": -0.93, "CO(g)": 0.32}, "left_on_each_nm2": {"O*": 5.2, "C2*": 4.1, "C*": 0.69}, "one_of_its_routes": "MoO2(acac)2(g) → Mo(s) + 7 H2(g) + 5 C2* + 6 O*", "steps": [{"step": "MoO2(acac)2(g) → MoO2(acac)2*", "values": "as above"}, {"step": "MoO2(acac)2* → MoO2(acac)* + acac*", "values": "as above"}, {"step": "MoO2(acac)* → MoO(acac)* + O*", "values": "as above"}, {"step": "MoO(acac)* → MoO* + acac*", "values": "as above"}, {"step": "acac* → CH3C(O)CC(CH3)O* + H*", "times": "2", "values": "as above"}, {"step": "CH3C(O)CC(CH3)O* → CH3CCC(CH3)O* + O*", "times": "2", "rev-vdW-DF2": [-1.7, 0.3, 9.8, 10.3, 10.7], "r²SCAN+rVV10": [-1.89, 0.22, 10.7, 11.1, 11.3], "optB88-vdW": [0.32, 9.7, 10.2, 10.6], "RPBE": [-1.64, 0.47, 8.0, 8.9, 9.4], "bonds_at_the_saddle": "C–O 1.88 Å", "log10_prefactor": 13.0}, {"step": "CH3CCC(CH3)O* → CH3CCCCH3* + O*", "times": "2", "rev-vdW-DF2": [-1.42, 0.23, 10.9, 11.2, 11.5], "r²SCAN+rVV10": [-1.5, 0.27, 10.5, 11.0, 11.3], "optB88-vdW": [-1.4, 0.22, 11.0, 11.3, 11.6], "RPBE": [-1.36, 0.24, 10.8, 11.2, 11.5], "bonds_at_the_saddle": "C–O 1.80 Å", "log10_prefactor": 13.3}, {"step": "CH3CCCCH3* → CH3CCCCH2* + H*", "times": "2", "rev-vdW-DF2": [-0.1, 0.6, 7.8, 8.7, 9.3], "r²SCAN+rVV10": [-0.15, 0.62, 7.5, 8.5, 9.1], "optB88-vdW": [-0.08, 0.67, 7.0, 8.0, 8.8], "RPBE": [-0.01, 0.68, 6.9, 8.0, 8.7], "bonds_at_the_saddle": "C–H 1.60 Å", "log10_prefactor": 13.9}, {"step": "CH3CCCCH2* → CH3CCCCH* + H*", "times": "2", "rev-vdW-DF2": [-0.72, 0.41, 9.8, 10.4, 10.7], "r²SCAN+rVV10": [-0.86, 0.34, 10.6, 11.0, 11.2], "optB88-vdW": [-0.63, 0.53, 8.5, 9.3, 9.8], "RPBE": [-0.56, 0.56, 8.2, 9.0, 9.6], "bonds_at_the_saddle": "C–H 1.46 Å", "log10_prefactor": 13.9}, {"step": "CH3CCCCH* → CH2CCCCH* + H*", "times": "2", "rev-vdW-DF2": [0.05, 0.62, 7.6, 8.5, 9.2], "r²SCAN+rVV10": [0.02, 0.64, 7.3, 8.3, 9.0], "optB88-vdW": [0.07, 0.69, 6.9, 7.9, 8.7], "RPBE": [0.15, 0.73, 6.5, 7.6, 8.4], "bonds_at_the_saddle": "C–H 1.58 Å", "log10_prefactor": 14.0}, {"step": "CH2CCCCH* → CHCCCCH* + H*", "times": "2", "rev-vdW-DF2": [-0.5, 0.52, 8.6, 9.3, 9.8], "r²SCAN+rVV10": [-0.64, 0.45, 9.3, 9.9, 10.3], "optB88-vdW": [-0.39, 0.67, 7.0, 8.0, 8.7], "RPBE": [-0.34, 0.69, 6.8, 7.8, 8.5], "bonds_at_the_saddle": "C–H 1.46 Å", "log10_prefactor": 13.8}, {"step": "CHCCCCH* → CHCCC* + CH*", "times": "2", "rev-vdW-DF2": [-0.7, 0.53, 8.0, 9.0, 9.6], "r²SCAN+rVV10": [-0.81, 0.53, 8.1, 9.0, 9.7], "optB88-vdW": [-0.76, 0.51, 8.2, 9.1, 9.7], "RPBE": [-0.75, 0.52, 8.1, 9.0, 9.7], "bonds_at_the_saddle": "C–C 1.97 Å", "log10_prefactor": 13.6}, {"step": "CHCCC* → CHC* + C2*", "times": "2", "rev-vdW-DF2": [-0.93, 0.56, 7.3, 8.3, 9.0], "r²SCAN+rVV10": [-1.02, 0.61, 6.8, 7.9, 8.7], "optB88-vdW": [-0.99, 0.56, 7.4, 8.4, 9.1], "RPBE": [-0.98, 0.57, 7.2, 8.2, 9.0], "bonds_at_the_saddle": "C–C 1.91 Å", "log10_prefactor": 13.3}, {"step": "CHC* → C2* + H*", "times": "2", "values": "as above"}, {"step": "MoO* → Mo(s) + O*, as at a kink, with no saddle by assumption", "values": "as above"}, {"step": "CH* → C* + H*", "times": "2", "values": "as above"}, {"step": "2 C* → C2*", "values": "as above"}, {"step": "2 H* → H2*, with no saddle by assumption", "times": "7", "note": "Many starts of H2* fell apart as they relaxed on the learned potential PET-MAD, so the simulation lets it split and rejoin with no saddle, beside any path that has one. DFT didn't test that.", "reaction_energy_eV": {"rev-vdW-DF2": 1.01, "r²SCAN+rVV10": 1.13, "optB88-vdW": 0.99, "RPBE": 0.95}}, {"step": "H2* → H2(g)", "times": "7", "rev-vdW-DF2": [0.4, 0.4, 10.5, 11.1, 11.6], "r²SCAN+rVV10": [0.49, 0.49, 9.5, 10.3, 10.9], "optB88-vdW": [0.35, 0.35, 11.0, 11.6, 11.9], "RPBE": [0.21, 0.21, 12.6, 12.8, 13.0], "log10_prefactor": 14.7}]}, "by_thermodynamics": {"about": "Each reactant's most favourable overall reaction by itself or with the film, whatever its rate, among the calculated solids and this network's gases, by rev-vdW-DF2's free energy at 300 °C.", "MoO2(acac)2": {"reaction": "22 Mo(s) + MoO2(acac)2(g) → 10 Mo2C(s) + 3 MoO2(s) + 7 H2(g)", "electronic energy, and free energy at 200, 300 and 400 °C with each gas at 1 bar, in eV": {"rev-vdW-DF2": [-9.83, -14.19, -14.71, -15.26], "r²SCAN+rVV10": [-9.15, -13.51, -14.02, -14.58], "optB88-vdW": [-9.86, -14.22, -14.74, -15.29], "RPBE": [-4.79, -9.15, -9.66, -10.22]}, "agreement": "The functionals agree on the sign at 300 °C, where they differ by up to 5.08 eV, or 38% of its mean size."}, "CH3OH": {"reaction": "5/2 Mo(s) + CH3OH(g) → Mo2C(s) + 1/2 MoO2(s) + 2 H2(g)", "electronic energy, and free energy at 200, 300 and 400 °C with each gas at 1 bar, in eV": {"rev-vdW-DF2": [-1.41, -2.13, -2.19, -2.26], "r²SCAN+rVV10": [-1.32, -2.03, -2.09, -2.16], "optB88-vdW": [-1.53, -2.25, -2.31, -2.38], "RPBE": [-0.63, -1.35, -1.41, -1.48]}, "agreement": "The functionals agree on the sign at 300 °C, where they differ by up to 0.90 eV, or 45% of its mean size."}}, "decomposition_in_the_gas": {"method": "Single points in Gaussian bases in our DFT code, on PBE0-D3(BJ) structures, for the single steps that a search with the learned potential OrbMol-v2 found likeliest. Saddles have transition-state theory's rates, and bonds that break without one a ceiling, from rejoining at every collision. The rates are for 10 Pa of the vapour in 100 Pa of N2, and are forward ones alone, so less is lost where the products rejoin. Surfaces, chains and routes of several steps aren't counted, and can be far faster. Against 5 measured rates of silanes' and aluminium alkyls' eliminations at high pressure, the rates were off by a mean factor of 18.1 in ωB97M-V, 19.8 in PBE0-D3(BJ) and 86.0 in r²SCAN-D4. As free-energy barriers, in ωB97M-V, 8 differences between them of over 0.2 eV (0.68 on average) were 29% off, and 100% had the right sign. So ωB97M-V missed our pass mark (tenfold, with differences under 50% off and 85% right in sign). No transition metal's rate was checked, nor the slowing at low pressure. These rates aren't in the simulation.", "MoO2(acac)2": {"fastest_at_400_°C": "MoO2(acac)2 → MoO2(CH3C(O)CHC(CH2)O) + Hacac", "log10 of the calculated channels' forward rate per second at 200, 300 and 400 °C": {"ωB97M-V": [-7.6, -4.1, -1.4], "PBE0-D3(BJ)": [-6.2, -2.9, -0.6], "r²SCAN-D4": [-5.9, -2.7, -0.4], "ωB97M(2)": [-8.1, -4.5, -2.0], "CCSD(T)": [-8.0, -4.4, -1.9]}}, "CH3OH": {"fastest_at_400_°C": "CH3OH → CH3 + OH", "log10 of a ceiling on the calculated channels' forward rate per second at 200, 300 and 400 °C": {"ωB97M-V": [-27.2, -20.1, -15.0], "PBE0-D3(BJ)": [-26.3, -19.3, -14.4], "r²SCAN-D4": [-24.5, -17.9, -13.2], "ωB97M(2)": [-27.5, -20.3, -15.2], "CCSD(T)": [-26.8, -19.7, -14.8]}}}}, "simulated_growth": {"about": "Simulated every 25 °C. Growth is the metal's atoms a nm² in the last cycle, and counts from 0.15. It's unlimited, as in chemical vapour deposition, if it's over 30 or if a dose of the precursor by itself still deposits over a quarter as much after 200 to 1,900 s of it, on the shared steps, which lack any traps or routes that this cycle's add. That deposit may then still be changing, by tenfold or more. What one reactant deposits otherwise is named at about that share, and etching is a net loss of the metal. Such rates assume an endless supply of gas. Self-limited growth needn't be saturated, since the cycle may clear the residues that stop a reactant by itself. A window is where growth is self-limited, the metal's share of the deposit is within 9 at.% of the film's, the precursor doesn't go on depositing with its residues, and no foreign solid is named. One is named only if it's favoured at the end of every dose (in unlimited growth, of the precursor's), among the elements and the incomplete set of compounds, nearly all binary, that were calculated. The face also has to hold over one atom a nm² of each of its foreign elements, even if only in whole ligands, so a solid may be favoured within a window too. Of several, the one that gains most for each of its atoms is named, though another may be more stable. All four functionals put every checked deposition from a halide, a carbonyl or RuO4 too far uphill, by about half of its enthalpy's mean size, so a lack of growth, or etching, may be false even where they agree.", "doubt": "The precursor's carbon has no sink in the model's main runs, so any that stays shuts the face, and limits the growth by assumption. A lack of deposition by the precursor alone, or a window's upper end, is therefore no sign that it's stable. In the other limit, if its carbon can also become graphite with no barrier, which may be too easy, the precursor alone first goes on depositing at 625 °C in rev-vdW-DF2. Only bare C atoms and chains become graphite, so any other fragments can jam the face, and delay that by over 100 K.", "rev-vdW-DF2": {"outcomes": {"50 to 650 °C": "no growth of Mo, with solid C favoured"}, "°C": [100, 150, 200, 250, 300, 350, 400], "Mo in a cycle": [0, 0, 0, 0, 0, 0, 0], "Mo from the precursor alone, with no sink for its carbon": [0, 0, 0, 0, 0, 0, 0], "still_changing_in_the_last_cycle": "450 °C", "C left in broken ligands by its first dose": [5.0, 6.1, 9.4, 9.3, 9.2, 9.0, 9.0], "at_400_°C_where_the_cycles_give_no_growth": {"left_on_each_nm2": {"O*": 5.1, "C2*": 4.2, "C*": 0.69}, "most_limiting_step": "The face is still slowly filling with C, of which the doses remove less than they bring."}}, "r²SCAN+rVV10": {"outcomes": {"50 to 650 °C": "no growth of Mo, with solid C favoured"}, "°C": [100, 150, 200, 250, 300, 350, 400], "Mo in a cycle": [0, 0, 0, 0, 0, 0, 0], "Mo from the precursor alone, with no sink for its carbon": [0, 0, 0, 0, 0, 0, 0], "Mo from the precursor alone, if its residues can form solids, and its carbon graphite, with no barrier": [0, 0.014, 0.014, 0, 0, 0, 0], "still_changing_in_the_last_cycle": "525 °C", "C left in broken ligands by its first dose": [5.1, 5.8, 9.4, 9.3, 9.3, 9.1, 9.0], "at_400_°C_where_the_cycles_give_no_growth": {"left_on_each_nm2": {"O*": 5.3, "C2*": 4.3, "C*": 0.31}}}, "optB88-vdW": {"outcomes": {"50 to 650 °C": "no growth of Mo, with solid C favoured"}, "°C": [100, 150, 200, 250, 300, 350, 400], "Mo in a cycle": [0, 0, 0, 0, 0, 0, 0], "Mo from the precursor alone, with no sink for its carbon": [0, 0, 0, 0, 0, 0, 0], "Mo from the precursor alone, if its residues can form solids, and its carbon graphite, with no barrier": [0, 0.0066, 0, 0, 0, 0], "still_changing_in_the_last_cycle": "475 °C", "C left in broken ligands by its first dose": [5.7, 9.7, 9.6, 9.3, 9.1, 8.8, 8.9], "at_400_°C_where_the_cycles_give_no_growth": {"left_on_each_nm2": {"O*": 5.3, "C2*": 4.0, "C*": 0.81}, "most_limiting_step": "HCHO* → HCHO(g), in the dose and purge of CH3OH. Its barrier on the bare face is 2.33 eV. Made ten times faster both ways, it raises the growth a few cycles later from 8.1e-05 to 0.00013, the most of 1 tried that pile up no residue. Over the last 20 of 200 more cycles the mean growth is 0.00013 with that haste, and 8e-05 without."}}, "RPBE": {"outcomes": {"50 to 225 °C": "no growth of Mo, with solid C favoured", "250 to 650 °C": "no growth of Mo, with solid Mo2C favoured"}, "°C": [100, 150, 200, 250, 300, 350, 400], "Mo in a cycle": [0, 0, 0, 0, 0, 0, 0], "Mo from the precursor alone, with no sink for its carbon": [0, 0, 0, 0, 0, 0, 0], "Mo from the precursor alone, if its residues can form solids, and its carbon graphite, with no barrier": [0, 0, 0, 0, 0, 0, 0], "C left in broken ligands by its first dose": [5.4, 7.1, 6.7, 5.6, 4.7, 4.5, 4.4], "at_400_°C_where_the_cycles_give_no_growth": {"left_on_each_nm2": {"O*": 3.5, "C2*": 2.4, "C*": 0.58}, "most_limiting_step": "C* + O* → CO*, in the dose and purge of CH3OH. Its barrier on the bare face is 2.42 eV. Made ten times faster both ways, it raises the growth a few cycles later from 1.9e-07 to 1.4e-06, the most of 4 tried that pile up no residue. Over the last 20 of 200 more cycles the mean growth is 1.9e-05 with that haste, and 1.2e-07 without."}}, "rev-vdW-DF2, if every adsorbate crowds every other": {"50 °C": "no growth of Mo, with solid C favoured", "75 °C": "no growth of Mo, with solid MoC favoured", "100 to 650 °C": "no growth of Mo, with solid C favoured"}}, "one_simulated_cycle": {"about": "Cycle 100 of rev-vdW-DF2's simulation at 400 °C, on each nm². Only the largest amounts are given.", "doses": [{"dose": "MoO2(acac)2", "gases_given_off_less_taken_up": {"CO(g)": 0.015, "H2(g)": 0.0066}, "left_after_its_purge": {"O*": 5.1, "C2*": 4.2, "C*": 0.69}}, {"dose": "CH3OH", "gases_given_off_less_taken_up": {"H2(g)": 33, "CH3OH(g)": -17, "CO(g)": 16, "HCHO(g)": 0.51}, "left_after_its_purge": {"O*": 5.1, "C2*": 4.2, "C*": 0.69}}]}, "simulated_window_up_to_400_°C": {"rev-vdW-DF2": "none", "r²SCAN+rVV10": "none", "optB88-vdW": "none", "RPBE": "none", "agreement": "No functional has one.", "rev-vdW-DF2, if every adsorbate crowds every other": "none"}}